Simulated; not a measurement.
{"series": "Hf on Ga in InGaZnO₄", "what_changes": "the dopant's concentration, and with it the shape of its ordered array", "about": "These values are gathered from the members' own records, and the series may have further members that aren't given here. A pair of members is compared in the methods that have both. The methods disagree on it if two put it in opposite orders, each by more than any stated margin, and it's otherwise too close to tell if one is within that margin. Signs are counted likewise. A percentage is null where the mean size is within the margin. Agreement between methods doesn't show that they're right.", "quantities": [{"quantity": "free electrons for each dopant, with holes negative", "methods_and_checks": ["Plane-wave PAW calculations in VASP 6.6.1 (our patched build) of ordered supercells with the undoped lattice, on r²SCAN's structures (with rVV10 in a layered host), with no spin–orbit coupling. Our own script unfolds their bands onto the host's."], "members": [{"member": "4% of the Ga sites (4.9×10²⁰ cm⁻³)", "r²SCAN": 1.0, "TASK": 1.0, "LAK": 1.0}, {"member": "6.25% of the Ga sites (7.7×10²⁰ cm⁻³)", "r²SCAN": 1.0, "TASK": 1.0, "LAK": 1.0}, {"member": "11.1% of the Ga sites (1.4×10²¹ cm⁻³)", "HSE06": 1.0, "r²SCAN": 1.0, "TASK": 1.0, "LAK": 1.0}, {"member": "25% of the Ga sites (3.1×10²¹ cm⁻³)", "note": "In HSE06, r²SCAN, TASK and LAK its effect on the Fermi level is uncertain.", "HSE06": 1.0, "r²SCAN": 1.0, "TASK": 1.0, "LAK": 1.0}], "agreement": {"margin": 0.15, "all methods": {"on_each_member's_sign": {"agree": 4, "disagree": 0}, "on_each_pair's_order": {"agree": 0, "disagree": 0, "too_close_to_tell": 6}}, "TASK against r²SCAN": {"on_each_member's_sign": {"agree": 4, "disagree": 0}, "on_each_pair's_order": {"agree": 0, "disagree": 0, "too_close_to_tell": 6}, "mean_difference": 0.0, "mean_absolute_difference_as_percent_of_the_mean_size": 0.0, "mean_absolute_difference_in_changes_between_members_as_percent_of_their_mean_size": null}, "LAK against r²SCAN": {"on_each_member's_sign": {"agree": 4, "disagree": 0}, "on_each_pair's_order": {"agree": 0, "disagree": 0, "too_close_to_tell": 6}, "mean_difference": 0.0, "mean_absolute_difference_as_percent_of_the_mean_size": 0.0, "mean_absolute_difference_in_changes_between_members_as_percent_of_their_mean_size": null}, "HSE06 against r²SCAN": {"on_each_member's_sign": {"agree": 2, "disagree": 0}, "on_each_pair's_order": {"agree": 0, "disagree": 0, "too_close_to_tell": 1}, "mean_difference": 0.0, "mean_absolute_difference_as_percent_of_the_mean_size": 0.0, "mean_absolute_difference_in_changes_between_members_as_percent_of_their_mean_size": null}}}, {"quantity": "the change in the gap between the host's band edges, at the undoped lattice, in eV", "methods_and_checks": ["Plane-wave PAW calculations in VASP 6.6.1 (our patched build) of ordered supercells with the undoped lattice, on r²SCAN's structures (with rVV10 in a layered host), with no spin–orbit coupling. Our own script unfolds their bands onto the host's. None of these functionals has the carriers' dynamical screening, which narrows a real doped crystal's gap, and only the hybrid has part of their exchange. The gap's narrowing by carriers missed our check: for Si in β-Ga₂O₃ and Zn in GaAs, HSE06 gave only about 12% of that inferred from measurements, and the meta-GGAs about 5%. For 11 isovalent dopants in tetrahedral hosts and In₂O₃, HSE06's change of gap, with the lattice free, always had the measured sign, and a median error of 0.02 eV, or 18% (15 to 34% in the meta-GGAs). It missed our check on the differences between one host's dopants. The array's shape matters. For 147 dopants in two shapes of cell, scaled to one concentration, r²SCAN's change of gap differed by a median of 0.012 eV (28% of it), and for one in ten by over 0.04 eV, or more than its own size. The edges are the host's own, at 0.33 of the way from Γ to Z and at Γ, and each is the mean of any states that the dopant splits, at one k-point of the cell. Its own states, a split-off one or another valley may lie further into the gap."], "members": [{"member": "4% of the Ga sites (4.9×10²⁰ cm⁻³)", "r²SCAN": 0.027, "TASK": 0.016, "LAK": 0.032}, {"member": "6.25% of the Ga sites (7.7×10²⁰ cm⁻³)", "r²SCAN": 0.047, "TASK": 0.024, "LAK": 0.054}, {"member": "11.1% of the Ga sites (1.4×10²¹ cm⁻³)", "HSE06": -0.041, "r²SCAN": 0.094, "TASK": 0.066, "LAK": 0.107}, {"member": "25% of the Ga sites (3.1×10²¹ cm⁻³)", "note": "In HSE06, r²SCAN, TASK and LAK its effect on the Fermi level is uncertain.", "HSE06": -0.085, "r²SCAN": 0.178, "TASK": 0.108, "LAK": 0.209}], "agreement": {"margin": 0.01, "all methods": {"on_each_member's_sign": {"agree": 2, "disagree": 2}, "on_each_pair's_order": {"agree": 4, "disagree": 1, "too_close_to_tell": 1}}, "TASK against r²SCAN": {"on_each_member's_sign": {"agree": 4, "disagree": 0}, "on_each_pair's_order": {"agree": 5, "disagree": 0, "too_close_to_tell": 1}, "mean_difference": -0.033, "mean_absolute_difference_as_percent_of_the_mean_size": 38.2, "mean_absolute_difference_in_changes_between_members_as_percent_of_their_mean_size": 36.4}, "LAK against r²SCAN": {"on_each_member's_sign": {"agree": 4, "disagree": 0}, "on_each_pair's_order": {"agree": 6, "disagree": 0}, "mean_difference": 0.014, "mean_absolute_difference_as_percent_of_the_mean_size": 16.2, "mean_absolute_difference_in_changes_between_members_as_percent_of_their_mean_size": 16.8}, "HSE06 against r²SCAN": {"on_each_member's_sign": {"agree": 0, "disagree": 2}, "on_each_pair's_order": {"agree": 0, "disagree": 1}, "mean_difference": -0.199, "mean_absolute_difference_as_percent_of_the_mean_size": 146.3, "mean_absolute_difference_in_changes_between_members_as_percent_of_their_mean_size": 152.4}}}, {"quantity": "the change in the gap once the lattice is free, in eV", "methods_and_checks": ["Plane-wave PAW calculations in VASP 6.6.1 (our patched build) of ordered supercells with the undoped lattice, on r²SCAN's structures (with rVV10 in a layered host), with no spin–orbit coupling. Our own script unfolds their bands onto the host's. None of these functionals has the carriers' dynamical screening, which narrows a real doped crystal's gap, and only the hybrid has part of their exchange. The gap's narrowing by carriers missed our check: for Si in β-Ga₂O₃ and Zn in GaAs, HSE06 gave only about 12% of that inferred from measurements, and the meta-GGAs about 5%. For 11 isovalent dopants in tetrahedral hosts and In₂O₃, HSE06's change of gap, with the lattice free, always had the measured sign, and a median error of 0.02 eV, or 18% (15 to 34% in the meta-GGAs). It missed our check on the differences between one host's dopants. The array's shape matters. For 147 dopants in two shapes of cell, scaled to one concentration, r²SCAN's change of gap differed by a median of 0.012 eV (28% of it), and for one in ten by over 0.04 eV, or more than its own size. The edges are the host's own, at 0.33 of the way from Γ to Z and at Γ, and each is the mean of any states that the dopant splits, at one k-point of the cell. Its own states, a split-off one or another valley may lie further into the gap. To that is added the undoped host's change of gap, in r²SCAN, under the strain that would free the doped cell."], "members": [{"member": "4% of the Ga sites (4.9×10²⁰ cm⁻³)", "r²SCAN": 0.003, "TASK": -0.008, "LAK": 0.008}, {"member": "6.25% of the Ga sites (7.7×10²⁰ cm⁻³)", "r²SCAN": 0.01, "TASK": -0.013, "LAK": 0.017}, {"member": "11.1% of the Ga sites (1.4×10²¹ cm⁻³)", "HSE06": -0.107, "r²SCAN": 0.028, "TASK": 0.0, "LAK": 0.041}, {"member": "25% of the Ga sites (3.1×10²¹ cm⁻³)", "note": "In HSE06, r²SCAN, TASK and LAK its effect on the Fermi level is uncertain.", "HSE06": -0.234, "r²SCAN": 0.028, "TASK": -0.042, "LAK": 0.059}], "agreement": {"margin": 0.01, "all methods": {"on_each_member's_sign": {"agree": 0, "disagree": 3, "too_close_to_tell": 1}, "on_each_pair's_order": {"agree": 1, "disagree": 3, "too_close_to_tell": 2}}, "TASK against r²SCAN": {"on_each_member's_sign": {"agree": 0, "disagree": 1, "too_close_to_tell": 3}, "on_each_pair's_order": {"agree": 1, "disagree": 2, "too_close_to_tell": 3}, "mean_difference": -0.033, "mean_absolute_difference_as_percent_of_the_mean_size": 191.3, "mean_absolute_difference_in_changes_between_members_as_percent_of_their_mean_size": 195.7}, "LAK against r²SCAN": {"on_each_member's_sign": {"agree": 2, "disagree": 0, "too_close_to_tell": 2}, "on_each_pair's_order": {"agree": 4, "disagree": 0, "too_close_to_tell": 2}, "mean_difference": 0.014, "mean_absolute_difference_as_percent_of_the_mean_size": 81.2, "mean_absolute_difference_in_changes_between_members_as_percent_of_their_mean_size": 90.3}, "HSE06 against r²SCAN": {"on_each_member's_sign": {"agree": 0, "disagree": 2}, "on_each_pair's_order": {"agree": 0, "disagree": 0, "too_close_to_tell": 1}, "mean_difference": -0.199, "mean_absolute_difference_as_percent_of_the_mean_size": 708.9, "mean_absolute_difference_in_changes_between_members_as_percent_of_their_mean_size": null}}}, {"quantity": "the Fermi level's depth into the conduction band, in eV", "methods_and_checks": ["Plane-wave PAW calculations in VASP 6.6.1 (our patched build) of ordered supercells with the undoped lattice, on r²SCAN's structures (with rVV10 in a layered host), with no spin–orbit coupling. Our own script unfolds their bands onto the host's. The rise of the absorption edge, or of the Fermi level over the valence edge, missed our check: for 10 donors in oxides and GaN, HSE06's was always above the measured one, by a median of 0.24 eV, or 82%, and the meta-GGAs' by 0.23 to 0.29 eV. It had the right order in 39 of the 41 pairs of one lab's samples that differ by over 0.05 eV. Between two shapes of cell, for 120 donors and acceptors in r²SCAN, the dopant's effect on the Fermi level differed by a median of 0.006 eV (2% of its depth), and for one in ten by over 0.04 eV (9%). Its effect on the mass differed by under 4% of the mass for nine in ten."], "members": [{"member": "4% of the Ga sites (4.9×10²⁰ cm⁻³)", "r²SCAN": 0.775, "TASK": 0.706, "LAK": 0.749}, {"member": "6.25% of the Ga sites (7.7×10²⁰ cm⁻³)", "r²SCAN": 0.977, "TASK": 0.903, "LAK": 0.949}, {"member": "11.1% of the Ga sites (1.4×10²¹ cm⁻³)", "HSE06": 1.333, "r²SCAN": 1.299, "TASK": 1.222, "LAK": 1.271}, {"member": "25% of the Ga sites (3.1×10²¹ cm⁻³)", "note": "In HSE06, r²SCAN, TASK and LAK its effect on the Fermi level is uncertain.", "HSE06": 2.042, "r²SCAN": 1.917, "TASK": 1.86, "LAK": 1.888}], "agreement": {"margin": 0.03, "all methods": {"on_each_member's_sign": {"agree": 4, "disagree": 0}, "on_each_pair's_order": {"agree": 6, "disagree": 0}}, "TASK against r²SCAN": {"on_each_member's_sign": {"agree": 4, "disagree": 0}, "on_each_pair's_order": {"agree": 6, "disagree": 0}, "mean_difference": -0.0692, "mean_absolute_difference_as_percent_of_the_mean_size": 5.6, "mean_absolute_difference_in_changes_between_members_as_percent_of_their_mean_size": 1.7}, "LAK against r²SCAN": {"on_each_member's_sign": {"agree": 4, "disagree": 0}, "on_each_pair's_order": {"agree": 6, "disagree": 0}, "mean_difference": -0.0278, "mean_absolute_difference_as_percent_of_the_mean_size": 2.2, "mean_absolute_difference_in_changes_between_members_as_percent_of_their_mean_size": 0.2}, "HSE06 against r²SCAN": {"on_each_member's_sign": {"agree": 2, "disagree": 0}, "on_each_pair's_order": {"agree": 1, "disagree": 0}, "mean_difference": 0.0795, "mean_absolute_difference_as_percent_of_the_mean_size": 4.9, "mean_absolute_difference_in_changes_between_members_as_percent_of_their_mean_size": 14.7}}}, {"quantity": "the electrons' optical mass, in free electron masses", "methods_and_checks": ["Plane-wave PAW calculations in VASP 6.6.1 (our patched build) of ordered supercells with the undoped lattice, on r²SCAN's structures (with rVV10 in a layered host), with no spin–orbit coupling. Our own script unfolds their bands onto the host's. The masses missed our check against measured plasma energies: for 10 pairs of host and dopant, HSE06's median error was 32%, and the meta-GGAs' 19 to 34%. In HSE06, Mo in In₂O₃ got no mass, and counts as a miss. P in Ge was within 1%, Sn in In₂O₃ about 10% too light, C in GaAs 45% too heavy, and Nb in SrTiO₃ 65% too light. Two labs' masses for Al in ZnO themselves differ by a factor of 1.8. Between two shapes of cell, for 120 donors and acceptors in r²SCAN, the dopant's effect on the Fermi level differed by a median of 0.006 eV (2% of its depth), and for one in ten by over 0.04 eV (9%). Its effect on the mass differed by under 4% of the mass for nine in ten."], "members": [{"member": "4% of the Ga sites (4.9×10²⁰ cm⁻³)", "r²SCAN": 0.359, "TASK": 0.372, "LAK": 0.364}, {"member": "6.25% of the Ga sites (7.7×10²⁰ cm⁻³)", "r²SCAN": 0.396, "TASK": 0.405, "LAK": 0.4}, {"member": "11.1% of the Ga sites (1.4×10²¹ cm⁻³)", "HSE06": 0.447, "r²SCAN": 0.47, "TASK": 0.477, "LAK": 0.469}, {"member": "25% of the Ga sites (3.1×10²¹ cm⁻³)", "note": "In HSE06, r²SCAN, TASK and LAK its effect on the Fermi level is uncertain.", "HSE06": 0.595, "r²SCAN": 0.639, "TASK": 0.631, "LAK": 0.629}], "agreement": {"margin": 0.05, "all methods": {"on_each_member's_sign": {"agree": 4, "disagree": 0}, "on_each_pair's_order": {"agree": 5, "disagree": 0, "too_close_to_tell": 1}}, "TASK against r²SCAN": {"on_each_member's_sign": {"agree": 4, "disagree": 0}, "on_each_pair's_order": {"agree": 5, "disagree": 0, "too_close_to_tell": 1}, "mean_difference": 0.00525, "mean_absolute_difference_as_percent_of_the_mean_size": 2.0, "mean_absolute_difference_in_changes_between_members_as_percent_of_their_mean_size": 7.1}, "LAK against r²SCAN": {"on_each_member's_sign": {"agree": 4, "disagree": 0}, "on_each_pair's_order": {"agree": 5, "disagree": 0, "too_close_to_tell": 1}, "mean_difference": -0.0005, "mean_absolute_difference_as_percent_of_the_mean_size": 1.1, "mean_absolute_difference_in_changes_between_members_as_percent_of_their_mean_size": 5.5}, "HSE06 against r²SCAN": {"on_each_member's_sign": {"agree": 2, "disagree": 0}, "on_each_pair's_order": {"agree": 1, "disagree": 0}, "mean_difference": -0.0335, "mean_absolute_difference_as_percent_of_the_mean_size": 6.0, "mean_absolute_difference_in_changes_between_members_as_percent_of_their_mean_size": 12.4}}}, {"quantity": "the electrons' optical mass over that of the undoped host's rigid bands with as many, less one, in %", "methods_and_checks": ["Plane-wave PAW calculations in VASP 6.6.1 (our patched build) of ordered supercells with the undoped lattice, on r²SCAN's structures (with rVV10 in a layered host), with no spin–orbit coupling. Our own script unfolds their bands onto the host's. Between two shapes of cell, for 120 donors and acceptors in r²SCAN, the dopant's effect on the Fermi level differed by a median of 0.006 eV (2% of its depth), and for one in ten by over 0.04 eV (9%). Its effect on the mass differed by under 4% of the mass for nine in ten."], "members": [{"member": "4% of the Ga sites (4.9×10²⁰ cm⁻³)", "r²SCAN": 1.0, "TASK": 1.0, "LAK": 1.0}, {"member": "6.25% of the Ga sites (7.7×10²⁰ cm⁻³)", "r²SCAN": 2.0, "TASK": 1.0, "LAK": 2.0}, {"member": "11.1% of the Ga sites (1.4×10²¹ cm⁻³)", "HSE06": -1.0, "r²SCAN": 1.0, "TASK": 1.0, "LAK": 1.0}, {"member": "25% of the Ga sites (3.1×10²¹ cm⁻³)", "note": "In HSE06, r²SCAN, TASK and LAK its effect on the Fermi level is uncertain.", "HSE06": -6.0, "r²SCAN": -2.0, "TASK": -3.0, "LAK": -2.0}], "agreement": {"margin": 8.0, "all methods": {"on_each_member's_sign": {"agree": 0, "disagree": 0, "too_close_to_tell": 4}, "on_each_pair's_order": {"agree": 0, "disagree": 0, "too_close_to_tell": 6}}, "TASK against r²SCAN": {"on_each_member's_sign": {"agree": 0, "disagree": 0, "too_close_to_tell": 4}, "on_each_pair's_order": {"agree": 0, "disagree": 0, "too_close_to_tell": 6}, "mean_difference": -0.5, "mean_absolute_difference_as_percent_of_the_mean_size": null, "mean_absolute_difference_in_changes_between_members_as_percent_of_their_mean_size": null}, "LAK against r²SCAN": {"on_each_member's_sign": {"agree": 0, "disagree": 0, "too_close_to_tell": 4}, "on_each_pair's_order": {"agree": 0, "disagree": 0, "too_close_to_tell": 6}, "mean_difference": 0.0, "mean_absolute_difference_as_percent_of_the_mean_size": null, "mean_absolute_difference_in_changes_between_members_as_percent_of_their_mean_size": null}, "HSE06 against r²SCAN": {"on_each_member's_sign": {"agree": 0, "disagree": 0, "too_close_to_tell": 2}, "on_each_pair's_order": {"agree": 0, "disagree": 0, "too_close_to_tell": 1}, "mean_difference": -3.0, "mean_absolute_difference_as_percent_of_the_mean_size": null, "mean_absolute_difference_in_changes_between_members_as_percent_of_their_mean_size": null}}}, {"quantity": "the rise of the vertical absorption edge with electrons, at the undoped lattice, in eV", "methods_and_checks": ["Plane-wave PAW calculations in VASP 6.6.1 (our patched build) of ordered supercells with the undoped lattice, on r²SCAN's structures (with rVV10 in a layered host), with no spin–orbit coupling. Our own script unfolds their bands onto the host's. None of these functionals has the carriers' dynamical screening, which narrows a real doped crystal's gap, and only the hybrid has part of their exchange. The rise of the absorption edge, or of the Fermi level over the valence edge, missed our check: for 10 donors in oxides and GaN, HSE06's was always above the measured one, by a median of 0.24 eV, or 82%, and the meta-GGAs' by 0.23 to 0.29 eV. It had the right order in 39 of the 41 pairs of one lab's samples that differ by over 0.05 eV."], "members": [{"member": "4% of the Ga sites (4.9×10²⁰ cm⁻³)", "r²SCAN": 0.805, "TASK": 0.724, "LAK": 0.784}, {"member": "6.25% of the Ga sites (7.7×10²⁰ cm⁻³)", "r²SCAN": 1.026, "TASK": 0.93, "LAK": 1.005}, {"member": "11.1% of the Ga sites (1.4×10²¹ cm⁻³)", "HSE06": 1.301, "r²SCAN": 1.401, "TASK": 1.299, "LAK": 1.386}, {"member": "25% of the Ga sites (3.1×10²¹ cm⁻³)", "note": "In HSE06, r²SCAN, TASK and LAK its effect on the Fermi level is uncertain.", "HSE06": 1.959, "r²SCAN": 2.097, "TASK": 1.971, "LAK": 2.099}], "agreement": {"margin": 0.03, "all methods": {"on_each_member's_sign": {"agree": 4, "disagree": 0}, "on_each_pair's_order": {"agree": 6, "disagree": 0}}, "TASK against r²SCAN": {"on_each_member's_sign": {"agree": 4, "disagree": 0}, "on_each_pair's_order": {"agree": 6, "disagree": 0}, "mean_difference": -0.101, "mean_absolute_difference_as_percent_of_the_mean_size": 7.6, "mean_absolute_difference_in_changes_between_members_as_percent_of_their_mean_size": 3.3}, "LAK against r²SCAN": {"on_each_member's_sign": {"agree": 4, "disagree": 0}, "on_each_pair's_order": {"agree": 6, "disagree": 0}, "mean_difference": -0.0138, "mean_absolute_difference_as_percent_of_the_mean_size": 1.1, "mean_absolute_difference_in_changes_between_members_as_percent_of_their_mean_size": 1.8}, "HSE06 against r²SCAN": {"on_each_member's_sign": {"agree": 2, "disagree": 0}, "on_each_pair's_order": {"agree": 1, "disagree": 0}, "mean_difference": -0.119, "mean_absolute_difference_as_percent_of_the_mean_size": 6.8, "mean_absolute_difference_in_changes_between_members_as_percent_of_their_mean_size": 5.5}}}, {"quantity": "the lattice's mean linear strain over the dopants' density, in Å³", "methods_and_checks": ["r²SCAN in VASP 6.6.1 (our patched build): the stress of an ordered supercell, relaxed at the undoped lattice, over the host's stiffness. Against measured lattices, for 17 dopants in Si, Ge, diamond, GaAs, GaSb and two oxides, the median error in the strain over the dopants' density was 0.25 Å³, or 9%, with every sign right, which passed our check. In those oxides, Nb's in SrTiO₃ was 1% too large, and Sn's in In₂O₃ 37% too small. It has no layered host."], "members": [{"member": "4% of the Ga sites (4.9×10²⁰ cm⁻³)", "r²SCAN": 4.24}, {"member": "6.25% of the Ga sites (7.7×10²⁰ cm⁻³)", "r²SCAN": 4.22}, {"member": "11.1% of the Ga sites (1.4×10²¹ cm⁻³)", "r²SCAN": 4.27}, {"member": "25% of the Ga sites (3.1×10²¹ cm⁻³)", "note": "In HSE06, r²SCAN, TASK and LAK its effect on the Fermi level is uncertain.", "r²SCAN": 4.34}]}]}